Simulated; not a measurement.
{"formula": "YAu4", "space_group": "I4/m", "property": "orbital make-up of the electronic states", "method": {"name": "r²SCAN, with Löwdin's projections of the states", "program": "our DFT code", "known_error": "In our tests on 61 crystals, our DFT code and VASP agreed within 0.05 eV on a centre and 1 point on a share nine times in ten, but another choice of orbitals often changes a share by 10 to 60% of itself, and typically moves a centre by 0.1 eV, or by 0.3 for an early metal's d and 0.7 for a metal's p."}, "notes": ["Our DFT code projects the states on free atoms' orbitals, made orthogonal by Löwdin's method, and our own script averages over energy, so counts and shares are approximate.", "A shell's centre is the mean energy of the middle 80% of its filled states, over all its element's atoms, and its marks are the means around their 10% and 90% points. Its count includes its share of the bonds, so a formally empty shell has one too.", "Energies are from the Fermi level, and states are counted down to −12 eV, or −17 for Y 4d. A shell may have gaps between its marks, so its centre is a mean and needn't be a level. Weight in a distant band can pull a mark far out, and the centre too.", "Densities of states are of both spins, and are converged to about 5%, except beside narrow peaks and in dips. Those at the Fermi level are averaged over about 0.1 eV, so beside a steep edge they take in its tail.", "The d shell of Y is wide enough to take in part of the neighbours' states, so its weight in the filled states and at the Fermi level can be too high.", "These states are calculated without spin–orbit coupling, which would split Au 5d."], "caution": "Some of these results are doubtful; see the notes after them.", "structure": {"cell": {"a": 6.742, "c": 4.212}, "sites": [["Y", "2a", 0, 0, 0], ["Au", "8h", 0.1981, 0.4025, 0]], "relaxed_in": "r²SCAN", "starting_structure": "a calculated one from the Open Quantum Materials Database"}, "values": {"filled_shells": {"Y 4d": {"electrons_per_atom": 2.3, "centre_eV": -3.27, "lower_mark_eV": -6.4, "upper_mark_eV": -0.4}, "Au 5d": {"electrons_per_atom": 9.7, "centre_eV": -4.6, "lower_mark_eV": -6.2, "upper_mark_eV": -3.0}}, "states_at_the_fermi_level_per_eV_per_atom": 0.3, "mean_states_per_eV_per_atom_in_ranges_from_the_fermi_level": {"−1.5 to 0 eV": 0.31, "−0.3 to 0 eV": 0.32, "0 to 0.3 eV": 0.23, "0 to 1.5 eV": 0.3}, "shares_at_the_fermi_level_percent": {"Y 4d": 41, "Au 5d": 14, "the rest": 46}, "states_at_the_fermi_level_per_eV_per_atom_of_its_element": {"Y 4d": 0.6, "Au 5d": 0.051}}, "ground_state": {"method": "r²SCAN", "program": "our DFT code", "energy_above_hull_meV_per_atom": 0, "magnetic_order": "none"}, "notes_on_the_results": {"notes": ["Within 1.5 eV of the Fermi level the density of states, per eV and atom and averaged over about 0.1 eV, is highest (0.62) at the upper end of that range. Within 1.5 eV of the Fermi level it is lowest (0.16) at +0.50 eV.", "The rest of the states lies in shells that aren't named, such as most elements' outer s, or in no orbital, as between the atoms. At the Fermi level it is so large that the named shells are a poor description. Most metals' empty p shells aren't projected on, so their neighbours' counts and shares take in part of that weight."]}, "run_times": {"this_property": ["Our DFT code, r²SCAN single point with density of states (5 atoms, 10×10×10 k-mesh, 18×18×18 k-mesh for the density of states): 20 s on 16 vCPUs (AMD EPYC)."]}}